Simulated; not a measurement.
{"formula": "Hf2AsS2", "space_group": "R-3m", "property": "electric field gradients and quadrupole couplings", "method": {"name": "r²SCAN+rVV10", "program": "dft", "known_error": "In our tests on 74 crystals, 83 quadrupole couplings of various elements lay typically 10% from the measured ones, and within 25% four times in five, though small ones can be far off."}, "notes": ["The gradients are for atoms at rest. Vzz is the tensor's principal value of largest size. A coupling is the size of eQVzz/h, for the isotope's tabulated quadrupole moment Q (Stone, IAEA, INDC(NDS)-0833, 2021).", "Spin–orbit coupling is left out, which can move the gradients at and beside Hf. In our tests it moved some heavy elements' by next to nothing, and Bi's in Bi₂Se₃ by over half."], "caution": "Some of these results are doubtful; see the notes after them.", "structure": {"cell": {"a": 3.691, "c": 27.031}, "sites": [["Hf", "6c", 0, 0, 0.3938], ["As", "3a", 0, 0, 0], ["S", "6c", 0, 0, 0.2215]], "relaxed_in": "r²SCAN+rVV10", "starting_structure": "a calculated one from the Alexandria database"}, "values": {"sites": {"Hf": {"Vzz_1e21_V_per_m2": 1.14, "asymmetry": 0.0, "isotope": "177Hf", "quadrupole_coupling_size_MHz": 93.1, "highest_NQR_line_MHz": 20.0}, "As": {"Vzz_1e21_V_per_m2": -2.45, "asymmetry": 0.0, "Vzz_axis": "along c", "isotope": "75As", "quadrupole_coupling_size_MHz": 18.4, "highest_NQR_line_MHz": 9.22}, "S": {"Vzz_1e21_V_per_m2": -0.5, "asymmetry": 0.0, "isotope": "33S", "quadrupole_coupling_size_MHz": 0.843, "highest_NQR_line_MHz": 0.422}}}, "ground_state": {"method": "r²SCAN+rVV10", "program": "dft", "energy_above_hull_meV_per_atom": 54, "magnetic_order": "none"}, "notes_on_the_results": {"notes": ["By Löwdin's projections, As's p orbital along the axis of Vzz holds 1.34 electrons, and the two across it 1.32 each on average. These counts move charge from anions to cations, so they compare only between sites with like neighbours, and to about 0.03 electron. In our tests an imbalance of under 0.2 electron followed the gradient poorly.", "At Hf and S, a coarser mesh of k-points may change the gradient by up to a quarter, or by 0.04 × 10²¹ V/m² where it is small."]}, "run_times": {"this_property": ["r²SCAN+rVV10 single point with electric field gradients (5 atoms, 4,624 k-points): 16 s on 16 vCPUs (AMD EPYC).", "r²SCAN+rVV10 single point with electric field gradients (5 atoms, 2,000 k-points): 25 s on 4 vCPUs (AMD EPYC).", "r²SCAN+rVV10 single point (5 atoms, 1,024 k-points): 20 s on 4 vCPUs (AMD EPYC).", "Together these used 7.3 vCPU-minutes."]}}